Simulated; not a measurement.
{"formula": "NaLiCO3", "space_group": "P-62m", "property": "Pockels effect", "method": {"name": "r²SCAN perturbation theory for χ⁽²⁾, the Raman tensors, the Born charges and the vibrations at Γ, in a clamped cell at 0 K and at low optical frequency", "program": "The DFT code, with our own scripts for combining those by Veithen, Gonze and Ghosez's formula", "known_error": "In our tests of χ⁽²⁾, from which the electrons' part follows, on 17 crystals with gaps over 1.5 eV in r²SCAN, a main entry was typically 15% from the one measured with infrared light and at worst 3 times it, in NaNO₂, and small entries were far rougher."}, "notes": ["The electrons' response keeps r²SCAN's own gap, which is about 5.0 eV on its k-mesh, though a mesh can miss the band edges. The electrons' part of r doesn't rest on the vibrations, and is given for its own best directions.", "The remaining notes are on the crystal's structure and ground state.", "The gap in r²SCAN is typically 20 to 30% too narrow, by our tests."], "values": {"largest_r_pm_per_V": null, "largest_n3r_pm_per_V": null, "largest_n3r_over_the_permittivity_along_the_field_pm_per_V": null, "largest_electrons_part_pm_per_V": 0.35, "refractive_indices_for_light_polarised": {"across c": 1.541, "along c": 1.399}}, "structure": {"cell": {"a": 8.305, "c": 3.316}, "sites": [["Na", "3f", 0.3476, 0, 0], ["Li", "3g", 0.7129, 0, 0.5], ["C", "1a", 0, 0, 0], ["C", "2d", "1/3", "2/3", 0.5], ["O", "3f", 0.8452, 0, 0], ["O", "6k", 0.2374, 0.4879, 0.5]], "relaxed_in": "r²SCAN", "starting_structure": "a calculated one from the Open Quantum Materials Database"}, "ground_state": {"method": "r²SCAN", "program": "dft", "energy_above_hull_meV_per_atom": 13, "magnetic_order": "none"}, "notes_on_the_results": {"notes": ["No r is given. A vibration at Γ is imaginary, at 58i cm⁻¹, so in r²SCAN the crystal would distort, unless zero-point motion or heat holds it. The ions' response is given only at a minimum. That vibration's kinetic energy is 74% O and 19% Na. Moving the atoms along the vibration at 58i cm⁻¹ would lower the space group to P-6.", "The remaining notes are on the crystal's structure and ground state.", "The crystal lies 13 meV per atom above another structure of this formula, a measured one (COD 2004377) in space group P1."]}, "run_times": {"this_property": ["r²SCAN DFPT Raman tensors and χ⁽²⁾ with their ground state (18 atoms, 20 k-points, 63-point k-mesh for the density and further k-points of its own for the field's response): 43 s on 16 vCPUs (Intel Xeon).", "r²SCAN DFPT Γ-point phonons, permittivity and Born charges with their ground state (18 atoms, 63 k-points, further k-points of its own for the field's response): 33 s on 16 vCPUs (Intel Xeon).", "Together these used 20 vCPU-minutes."]}}